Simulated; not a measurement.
{"material": "amorphous Hf₇₀Ta₁₂Zr₁₀La₈ oxide", "nominal_atomic_percent": {"Hf": 23.18, "La": 2.65, "O": 66.89, "Ta": 3.97, "Zr": 3.31}, "how_its_cells_were_made": "The learned potential PET-MAD-S 1.6 cooled 6 melts of about 101 atoms (starting temperature 4100 to 4400 K) at 90 to 96 K/ps, with its pressure corrected to DFT's, to 45% of their starting temperature, and then to 300 K in a few ps. VASP, in r²SCAN+rVV10 without spin, then relaxed each glass's atoms and volume at 0 K. Springs kept the hot anions from pairing. So fast a quench leaves more disorder than a real glass has, and the composition may really crystallise or unmix.", "cell": "Number 6 of 6. One cell's values scatter about the glass's.", "atoms_in_the_cell": {"Hf": 24, "La": 2, "O": 67, "Ta": 4, "Zr": 3}, "structure": {"method": "A learned potential's quench, last relaxed in r²SCAN+rVV10 by our DFT code.", "cubic_cell_side_angstrom": 10.767, "positions_angstrom": {"Hf": [[3.44, 7.69, 9.84], [4.88, 9.81, 6.91], [2.57, 8.31, 2.36], [2.73, 1.83, 7.42], [3.7, 4.47, 8.94], [7.09, 7.42, 5.85], [3.02, 0.65, 4.29], [0.65, 4.15, 6.59], [6.87, 4.17, 0.88], [6.58, 6.87, 9.71], [10.29, 10.14, 2.81], [5.02, 10.43, 0.01], [7.46, 0.64, 1.64], [7.87, 3.92, 5.42], [10.12, 2.09, 0.43], [9.09, 9.77, 6.62], [0.1, 7.04, 4.78], [2.82, 3.92, 4.12], [0.25, 7.04, 9.07], [10.38, 1.52, 5.16], [5.65, 5.97, 3.18], [1.51, 5.23, 0.77], [3.92, 2.77, 1.15], [8.83, 4.32, 8.43]], "La": [[6.51, 1.83, 8.73], [8.82, 7.17, 1.66]], "O": [[3.35, 9.31, 0.39], [1.22, 7.73, 6.66], [1.09, 9.52, 1.65], [1.99, 3.69, 7.98], [9.57, 2.87, 9.39], [3.61, 9.95, 2.98], [1.67, 5.43, 5.41], [0.36, 5.88, 2.84], [5.33, 3.49, 10.47], [8.8, 9.61, 1.4], [8.36, 4.8, 2.44], [2.63, 6.9, 0.94], [7.03, 10.72, 3.54], [4.33, 2.72, 8.21], [5.57, 1.35, 1.38], [6.96, 6.87, 7.74], [1.99, 7.79, 4.18], [0.25, 10.47, 6.54], [3.46, 2.14, 3.07], [1.24, 1.63, 0.93], [10.6, 6.38, 0.09], [10.4, 5.52, 7.89], [10.39, 0.22, 10.3], [7.21, 3.77, 7.35], [9.1, 7.84, 5.89], [1.93, 0.34, 8.67], [6.02, 9.54, 1.63], [9.64, 5.35, 4.83], [6.82, 5.59, 4.91], [2.92, 10.57, 6.37], [5.4, 8.45, 9.94], [9.53, 3.5, 6.6], [4.99, 8.02, 5.65], [9.1, 2.84, 4.12], [6.58, 6.28, 1.19], [10.69, 3.86, 1.34], [9.47, 1.14, 2.14], [0.77, 3.34, 4.33], [9.48, 10.45, 4.62], [2.67, 3.86, 10.59], [4.51, 7.62, 2.81], [5.39, 4.16, 2.29], [7.66, 5.02, 9.93], [1.04, 0.53, 3.95], [1.53, 8.68, 9.46], [4.96, 10.66, 8.75], [10.09, 8.19, 3.38], [0.85, 2.09, 6.6], [6.52, 2.63, 4.65], [3.42, 8.49, 7.77], [4.7, 6.05, 9.75], [10.19, 8.85, 8.3], [2.03, 6.1, 9.36], [3.21, 2.39, 5.51], [2.63, 4.34, 2.22], [4.07, 5.51, 4.41], [7.97, 2.49, 0.73], [8.37, 7.8, 10.13], [8.41, 1.18, 6.15], [7.14, 0.08, 10.47], [5.65, 1.01, 6.72], [6.98, 9.51, 6.13], [8.15, 10.53, 8.24], [6.87, 7.81, 3.68], [4.99, 10.57, 4.81], [3.52, 1.08, 0.01], [3.8, 5.62, 7.25]], "Ta": [[5.54, 9.22, 3.38], [1.49, 9.49, 7.59], [6.78, 0.9, 5.22], [10.08, 4.28, 3.15]], "Zr": [[1.74, 10.75, 10.76], [3.23, 6.87, 5.96], [8.84, 9.76, 9.9]]}}, "density": {"method": "The volume that VASP's r²SCAN+rVV10 gave after the learned potential's quench.", "known_error": "It was 4% from the measured density (root mean square) in 45 oxide glasses and dense films.", "g_per_cm3": 8.82}, "thermal_conductivity": {"method": "Calculated by the harmonic theory of Allen and Feldman, in r²SCAN+rVV10 without spin, by our plane-wave PAW DFT code. That relaxed the cell's atoms again at its volume, to 0.003 eV/Å, and found its force constants by perturbation theory, at 500 eV and Γ. They were interpolated to 4×4×4 wavevectors, with the long-ranged forces of the Born charges. A mode's diffusivity sums its couplings to the others by the heat flux, and we gave that sum's delta function a Gaussian's standard deviation of 1.1 meV, which is four spacings of the lower half of the modes. The modes have Bose–Einstein statistics, and the structure is frozen at every temperature. Anharmonicity, the long free paths of sound waves, any electrons' heat and a film's interfaces are left out.", "known_error": "It usually reads low, and it failed its check on films. For about 55 bulk oxide glasses at room temperature, it gave a median 0.8 of the measured value, and 0.65 to 1.1 for eight in ten. About a quarter of those were measured as diffusivities, which we multiplied by our own heat capacities. For 19 oxide and nitride films the median was 0.8 too, but that range was 0.5 to 1.6, and it predicted the changes between one laboratory's films no better than assuming none. In–Zn and In–Ga–Zn oxides read 0.45 to 0.75, and no oxide of Hf or Zr could be checked. Other temperatures are nearly unchecked, and the cold values can be much lower still, as Si₃N₄'s was at 100 K.", "at_300_k_w_per_m_k": 0.848, "along_x_y_and_z_at_300_k_w_per_m_k": [0.84, 0.868, 0.835], "by_temperature_w_per_m_k": {"100 K": 0.417, "150 K": 0.575, "200 K": 0.696, "250 K": 0.784, "300 K": 0.848, "400 K": 0.928, "500 K": 0.972, "600 K": 0.999}}, "dielectric_response": {"method": "Perturbation theory in r²SCAN+rVV10 by our DFT code, on a shifted 2×2×2 mesh, with the ions' part from the harmonic modes at Γ. One soft mode can dominate that part in a cell.", "known_error": "These weren't themselves checked against measurements. In 356 oxide cells both constants were a median 2% above those of a method in VASP, whose static constant erred by about 25% against measured oxides. That one was 1.6 to 1.8 times too high for five of nine films with much La or Zr, and only 0.4 to 0.6 of the four highest measured constants, those of Nb₂O₅, SrTa₂O₆, LaLuO₃ and a bismuth borate.", "electronic_dielectric_constant": 4.45, "static_dielectric_constant": 20.8, "mean_born_charges_e": {"Hf": 5.05, "La": 4.33, "O": -2.51, "Ta": 5.79, "Zr": 4.97}}, "run_times": ["r²SCAN+rVV10 relaxation, perturbation theory with a field and Allen–Feldman sums in our DFT code (100 atoms): 745 s on 16 vCPUs (AMD EPYC)."]}